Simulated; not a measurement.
{"formula": "CsBiBr4", "space_group": "P2_1/c", "property": "electric field gradients and quadrupole couplings", "method": {"name": "r²SCAN+rVV10", "program": "dft", "known_error": "In our tests on 74 crystals, 83 quadrupole couplings of various elements lay typically 10% from the measured ones, and within 25% four times in five, though small ones can be far off."}, "notes": ["The gradients are for atoms at rest. Vzz is the tensor's principal value of largest size. A coupling is the size of eQVzz/h, for the isotope's tabulated quadrupole moment Q (Stone, IAEA, INDC(NDS)-0833, 2021, and for Bi arXiv:2503.19488). A site's number counts its element's sites in the structure's order. The gradients are calculated with harder PAW data than usual, which can change the gradients at elements other than Bi by about a tenth.", "Spin–orbit coupling is left out, which can move the gradients at and beside Bi. In our tests it moved some heavy elements' by next to nothing, and Bi's in Bi₂Se₃ by over half.", "The remaining notes are on the crystal's structure and ground state.", "Without spin–orbit coupling, the gap in r²SCAN+rVV10 of a compound of Pb, Bi or Po can be far wider than the real one, as it is in PbTe and Bi₂Te₃.", "With spin–orbit coupling a gap in r²SCAN+rVV10 is usually too narrow, so it needn't be nearer the real one than the gap without."], "caution": "The crystal's structure or ground state is in some doubt; see the notes after the results.", "structure": {"cell": {"a": 10.563, "b": 7.856, "c": 11.62, "beta": 107.01}, "sites": [["Cs", "4e", 0.2507, 0.2463, 0.4348], ["Bi", "4e", 0.2903, 0.7382, 0.2001], ["Br", "4e", 0.086, 0.518, 0.1597], ["Br", "4e", 0.1366, 0.4804, 0.6484], ["Br", "4e", 0.3254, 0.7341, 0.9535], ["Br", "4e", 0.4496, 0.0814, 0.7422]], "relaxed_in": "r²SCAN+rVV10", "starting_structure": "a calculated one from the Alexandria database"}, "values": {"sites": {"Cs": {"Vzz_1e21_V_per_m2": -3.99, "asymmetry": 0.16, "isotope": "133Cs", "quadrupole_coupling_size_MHz": 0.331, "highest_NQR_line_MHz": 0.071}, "Bi": {"Vzz_1e21_V_per_m2": 31.8, "asymmetry": 0.11, "Vzz_axis": "towards a neighbouring Br", "isotope": "209Bi", "quadrupole_coupling_size_MHz": 324, "highest_NQR_line_MHz": 54.0}, "Br1": {"Vzz_1e21_V_per_m2": 30.5, "asymmetry": 0.07, "isotope": "79Br", "quadrupole_coupling_size_MHz": 228, "highest_NQR_line_MHz": 114}, "Br2": {"Vzz_1e21_V_per_m2": 30.1, "asymmetry": 0.07, "isotope": "79Br", "quadrupole_coupling_size_MHz": 224, "highest_NQR_line_MHz": 112}, "Br3": {"Vzz_1e21_V_per_m2": 35.3, "asymmetry": 0.03, "isotope": "79Br", "quadrupole_coupling_size_MHz": 264, "highest_NQR_line_MHz": 132}, "Br4": {"Vzz_1e21_V_per_m2": 21.8, "asymmetry": 0.02, "isotope": "79Br", "quadrupole_coupling_size_MHz": 163, "highest_NQR_line_MHz": 81.4}}}, "ground_state": {"method": "r²SCAN+rVV10", "program": "dft", "energy_above_hull_meV_per_atom": 44, "magnetic_order": "none"}, "notes_on_the_results": {"notes": ["Among the atoms of Bi, Vzz lies along 2 different directions.", "By Löwdin's projections, Bi's p orbital along the axis of Vzz holds 0.63 electrons, and the two across it 0.69 each on average. These counts move charge from anions to cations, so they compare only between sites with like neighbours, and to about 0.03 electron. In our tests an imbalance of under 0.2 electron followed the gradient poorly.", "The remaining notes are on the crystal's structure and ground state.", "The crystal's relaxation moved far from the starting structure."]}, "run_times": {"this_property": ["r²SCAN+rVV10 single point with electric field gradients (24 atoms, 48 k-points, 800 eV cutoff): 1.8 min on 16 vCPUs (Intel Xeon).", "r²SCAN+rVV10 single point (24 atoms, 48 k-points): 40 s on 16 vCPUs (Intel Xeon).", "Together these used 39 vCPU-minutes."]}}